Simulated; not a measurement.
{"formula": "MgNiPtO4", "space_group": "Imma", "property": "altermagnetism and spin splitting", "method": {"name": "r²SCAN+U (U = 2.4 eV on Ni)", "program": "dft", "known_error": "Its classing of a given order agreed with a second analysis for all 137 antiferromagnets in our tests, so it is as sure as the calculated order and structure."}, "notes": ["The values leave out spin–orbit coupling.", "The remaining notes are on the crystal's structure and ground state.", "In our tests on oxides of divalent Mn or Ni, the gap in r²SCAN with a U was mostly too narrow, by up to 1.8 eV.", "r²SCAN+U can choose the wrong magnetic order, or give one to a crystal that really has none."], "structure": {"cell": {"a": 5.896, "b": 6.112, "c": 8.602}, "sites": [["Mg", "4e", 0, 0.25, 0.6409], ["Ni", "4c", 0.25, 0.25, 0.25], ["Pt", "4a", 0, 0, 0], ["O", "8h", 0, 0.0182, 0.2349], ["O", "8i", 0.2266, 0.25, 0.0032]], "relaxed_in": "r²SCAN+U (U = 2.4 eV on Ni)", "starting_structure": "a calculated one from the Alexandria database"}, "values": {"is_altermagnet": false, "largest_spin_moment_within_a_sphere_μB": 1.69, "best_other_order_less_best_altermagnet_meV_per_magnetic_atom": -9.7}, "ground_state": {"method": "r²SCAN+U", "program": "dft", "energy_above_hull_meV_per_atom": 4, "magnetic_order": "antiferromagnetic"}, "notes_on_the_results": {"notes": ["In the calculated order, spins are parallel out to 2.95 Å, and opposed in all of the Ni–Ni pairs at 5.28 Å and in none at 5.90 Å. The real crystal's pattern can be another.", "It isn't an altermagnet, since a translation takes one spin's atoms to the other's, which makes the two spins' bands the same at every k-point. Of the orders that were searched, the best altermagnet lies 9.7 meV per Ni higher. That compares the best order of each sort on the structure and k-points of the search's rougher runs, and so leaves out what each gains by relaxing."]}}